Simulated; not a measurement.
{"formula": "WMo", "space_group": "P2_1/m", "property": "optical response and colour of a metal", "method": {"name": "r²SCAN", "program": "dft", "known_error": "In our tests on 21 metals, its reflectance near 633 nm missed the measured one by 4 percentage points in the median, but by 19 to 28 in copper, TiN and AuAl₂, and in an earlier test by 38 in VN."}, "notes": ["The spectrum is that of independent particles, without local fields or spin–orbit coupling. The free electrons' damping isn't calculated, but taken as 0.1 eV. The transitions between bands are smeared by 0.1 eV, and their lifetimes, which would smooth peaks and dips, are left out.", "A reflectance is a flat surface's at normal incidence, and the colour is that of its mirror reflection in daylight. They and ε are means over polarisations. The film is free-standing and has that mean ε, and the sunlight is AM1.5G. The sphere is far smaller than the wavelength, and a value for a range is a mean over photon energy.", "The lowest plasmon is taken as the first energy at which ε₁ rises through zero with an ε₂ under 2, or under 5 if that zero is sharp. The strongest peak of energy loss can lie far higher. Over 8 eV ε₁ often grazes zero, so the plasmon can be many eV wide, and another zero could have counted. Its energy hasn't been tested against measurement."], "values": {"unscreened_plasma_energy_of_free_electrons_eV": 7.82, "least_unscreened_plasma_energy_over_polarisations_eV": 7.73, "polarisation_of_plasmon_and_onset": "none, as they are those of the mean ε", "lowest_plasmon_eV": 10.84, "interband_onset_eV": null, "reflectance_percent": {"450 nm": 56, "550 nm": 58, "633 nm": 57, "650 nm": 57}, "permittivity_at_633_nm": {"ε1": 5.1, "ε2": 29}, "interband_ε2": {"0.5 eV": 21, "0.75 eV": 25, "1 eV": 21, "1.25 eV": 18, "1.5 eV": 20, "2 eV": 29, "3 eV": 23, "5 eV": 28}, "colour_CIELAB": {"L*": 80, "a*": 0, "b*": 1, "C*": 1}, "sunlight_absorbed_by_an_opaque_piece_percent": 36, "daylight_through_a_10_nm_film_percent": 15, "width_of_hyperbolic_range_eV": 0.0, "absorption_of_a_small_sphere_in_water_um2_per_um3": {"400 to 700 nm": 9.6, "700 to 1350 nm": 5.0}, "mean_interband_ε2_from_800_to_2500_nm": 21}, "structure": {"cell": {"a": 2.737, "b": 4.468, "c": 5.242, "beta": 100.05}, "sites": [["W", "2e", 0.1273, 0.25, 0.375], ["Mo", "2e", 0.6233, 0.25, 0.8746]], "relaxed_in": "r²SCAN", "starting_structure": "a calculated one from the Alexandria database"}, "ground_state": {"method": "r²SCAN", "program": "dft", "energy_above_hull_meV_per_atom": 8, "magnetic_order": "none"}, "notes_on_the_results": {"notes": ["The free electrons' plasma energy is 7.82 eV (8.0 at 31° from a, 7.8 at 41° from c and 7.7 along b). The mean ε₁ first rises through zero at 1.49 eV, but with an ε₂ of 22 that is too damped to count as a plasmon. The lowest zero that is sharp, or has little loss, is the plasmon at 10.84 eV.", "Up to 8 eV, the mean ε₂ of the transitions between bands has local peaks of 29 at 2.0 eV and 28 at 5.0 eV. It is already over 1 at 0.3 eV, the lowest energy that is looked at, so no onset is given. A clear window, in which it stays under 1 just above the plasmon, is looked for only where the plasmon lies under 5 eV.", "Between 0.5 and 5 eV, a small sphere of it in water absorbs with its most prominent peak at 1.45 eV, where its cross-section for each volume is 7.2 μm² per μm³ and ε is −1.9 + 21i for the polarisation that absorbs most. By 5 eV that cross-section has risen further, to 19. The sphere's plasmon needs ε₁ near −3.5 and a small ε₂.", "From 2.88 eV to 3.12 eV, ε₁ is negative for one polarisation and positive for another. But to count as hyperbolic it has to be larger in size than ε₂ in both, and no such range is 0.05 eV wide. Within that stretch it comes nearest at 2.96 eV, where ε is −0.40 + 24i at 5° from a and 1.1 + 24i nearly perpendicular to the ab plane.", "The remaining notes are on the crystal's structure and ground state.", "The crystal lies 8 meV per atom above another structure of this formula, one from OQMD in space group Pm-3m."]}, "run_times": {"this_property": ["r²SCAN single point with independent-particle optics (4 atoms, 910 k-points, 40 empty bands): 20 min on 4 vCPUs (AMD EPYC)."]}}